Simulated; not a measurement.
{"formula": "HfFe4As2", "space_group": "P4_2/mnm", "property": "electric field gradients and quadrupole couplings", "method": {"name": "r²SCAN", "program": "dft", "known_error": "In our tests on 74 crystals, none a known magnet or with a U, 83 quadrupole couplings lay typically 10% from the measured ones, but small ones can be far off, and in four salts with nearly degenerate d orbitals Fe's Mössbauer splittings were mostly 1.6 to 3 times too large."}, "notes": ["The gradients are for atoms at rest. Vzz is the tensor's principal value of largest size. A coupling is the size of eQVzz/h, for the isotope's tabulated quadrupole moment Q (Stone, IAEA, INDC(NDS)-0833, 2021).", "Spin–orbit coupling is left out, which can move the gradients at and beside Hf. In our tests it moved some heavy elements' by next to nothing, and Bi's in Bi₂Se₃ by over half.", "The gradients are those of the magnetic state, whose order, uneven filling of the orbitals or slight distortion can give a site a gradient or an asymmetry that the structure's symmetry forbids. Where it makes a site's atoms differ, the largest is given. An NQR line leaves out the hyperfine field of that order, which would split it.", "The remaining notes are on the crystal's structure and ground state.", "r²SCAN puts the magnetic metals Cr, Fe and Co too low in energy beside many of their compounds, so one that has been made can seem unstable, most of all where that element is among its competing phases.", "r²SCAN can give a metal moments that are too large, or that the real one lacks, and can choose the wrong order."], "caution": "Some of these results are doubtful; see the notes after them.", "structure": {"cell": {"a": 7.111, "c": 3.848}, "sites": [["Hf", "2a", 0, 0, 0], ["Fe", "8i", 0.1503, 0.5954, 0], ["As", "4f", 0.2912, 0.2912, 0]], "relaxed_in": "r²SCAN", "starting_structure": "a calculated one, made by putting other elements into a structure from the Materials Project or the Crystallography Open Database and relaxing it with the learned potential PET-OMat"}, "values": {"sites": {"Hf": {"Vzz_1e21_V_per_m2": 5.5, "asymmetry": 0.74, "isotope": "177Hf", "quadrupole_coupling_size_MHz": 449, "highest_NQR_line_MHz": 90.5}, "Fe": {"Vzz_1e21_V_per_m2": 2.52, "asymmetry": 0.94}, "As": {"Vzz_1e21_V_per_m2": -1.41, "asymmetry": 0.39, "Vzz_axis": "along c", "isotope": "75As", "quadrupole_coupling_size_MHz": 10.6, "highest_NQR_line_MHz": 5.42}}}, "ground_state": {"method": "r²SCAN", "program": "dft", "energy_above_hull_meV_per_atom": 91, "magnetic_order": "ferromagnetic"}, "notes_on_the_results": {"notes": ["By Löwdin's projections, As's p orbital along the axis of Vzz holds 1.34 electrons, and the two across it 1.34 each on average. These counts move charge from anions to cations, so they compare only between sites with like neighbours, and to about 0.03 electron. In our tests an imbalance of under 0.2 electron followed the gradient poorly.", "At Hf and Fe, a coarser mesh of k-points may change the gradient by up to a quarter, or by 0.04 × 10²¹ V/m² where it is small.", "Where the asymmetry is near 1, Vzz's sign and axis say little."]}, "run_times": {"this_property": ["r²SCAN single point with electric field gradients, 2 runs (14 atoms, spin-polarised): 23 s (448 k-points) and 45 s (980 k-points) on 16 vCPUs (AMD EPYC).", "r²SCAN single point (14 atoms, 448 k-points, spin-polarised): 77 s on 16 vCPUs (Intel Xeon).", "Together these used 39 vCPU-minutes."]}}